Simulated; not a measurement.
{"formula": "MgHg2CdTe4", "space_group": "I-42m", "property": "dielectric response", "method": {"name": "r²SCAN perturbation theory for the field, and r²SCAN+rVV10 finite displacements for the vibrations, at 0 K", "program": "dft", "known_error": "In our tests against measurements, in r²SCAN, electronic permittivities of main-group and closed-shell compounds were typically 4% too high (65 crystals), and static ones under 20 were 4% off (85, mostly measured at room temperature)."}, "notes": ["In our tests on crystals that have gaps under 1.5 eV and no Pb or Bi, the electronic permittivity was up to 40% off.", "The indices and the reflectance, at normal incidence, hold well below the gap and above the vibrations, and the polarisability is by Clausius and Mossotti's relation. A single permittivity is a mean over directions, and the single index and the reflectance follow from the mean electronic permittivity. The principal indices are listed lowest first, and the birefringence is their spread.", "Tensors have x along a and y in the plane of a and b, and a Born tensor is that of the atom at its site's listed position, with a row for each direction of the field.", "The listed frequencies are harmonic, at Γ and transverse, with each degenerate set given once. Stability away from Γ wasn't calculated.", "The static permittivity is for a cell that keeps its shape, so it leaves out any part from a piezoelectric strain.", "The remaining notes are on the crystal's structure and ground state.", "The ground state's two gaps alone don't show whether spin–orbit coupling has inverted the bands.", "Without spin–orbit coupling, a narrow gap in r²SCAN+rVV10 of a compound of Sb, Te, Hg or Tl can be too wide as well as too narrow.", "With spin–orbit coupling a gap in r²SCAN+rVV10 is usually too narrow, unless the bands are inverted, so it needn't be nearer the real one than the gap without."], "caution": "Some of these results are doubtful; see the notes after them.", "values": {"static_permittivity": 14.7, "electronic_permittivity": 8.9, "ionic_permittivity": 5.84, "refractive_index": 2.98, "principal_refractive_indices": [2.946, 3.001, 3.001], "birefringence": 0.055, "reflectance_below_the_gap": 0.248, "electronic_polarisability_Å3_per_formula_unit": 47.5, "static_permittivity_tensor": [[15.6, 0, 0], [0, 15.6, 0], [0, 0, 13.0]], "electronic_permittivity_tensor": [[9.01, 0, 0], [0, 9.01, 0], [0, 0, 8.68]], "born_charges_e": [{"site": "Mg", "mean": 1.9, "tensor": [[1.82, 0, 0], [0, 1.82, 0], [0, 0, 2.06]]}, {"site": "Hg", "mean": 2.78, "tensor": [[2.88, -0.16, 0], [0.16, 2.88, 0], [0, 0, 2.58]]}, {"site": "Cd", "mean": 2.23, "tensor": [[2.11, 0, 0], [0, 2.11, 0], [0, 0, 2.47]]}, {"site": "Te", "mean": -2.42, "tensor": [[-2.42, 0.23, -0.03], [0.23, -2.42, -0.03], [-0.02, -0.02, -2.42]]}], "infrared_active_frequencies_cm-1": [23, 40, 51, 102, 109, 121, 144, 146, 248, 250], "permittivity_that_each_adds": [1.75, 0.23, 0.08, 0.81, 0.55, 1.37, 0.31, 0.15, 0.36, 0.22], "other_optical_frequencies_cm-1": [21, 120, 121, 128, 141], "highest_polar_longitudinal_frequency_cm-1": 260}, "structure": {"cell": {"a": 6.513, "c": 12.954}, "sites": [["Mg", "2a", 0, 0, 0], ["Hg", "4d", 0, 0.5, 0.25], ["Cd", "2b", 0, 0, 0.5], ["Te", "8i", 0.2475, 0.2475, 0.1231]], "relaxed_in": "r²SCAN+rVV10", "starting_structure": "a calculated one from the Alexandria database"}, "ground_state": {"method": "r²SCAN+rVV10", "program": "dft", "energy_above_hull_meV_per_atom": 11, "magnetic_order": "none"}, "notes_on_the_results": {"notes": ["The least direct gap is only 0.72 eV in r²SCAN, whose gaps are usually too narrow, so the electronic permittivity and the figures that follow from it may be too large. In our tests r²SCAN's ε∞ was 7% above measurement in GaAs, but 29% in Cu₂O, whose band edge has d states.", "Of the 5.84 that the ions add to the mean permittivity, 1.75 comes from the vibration at 23 cm⁻¹ (kinetic energy 38% Te, 35% Hg and 24% Cd), 1.37 from that at 121 cm⁻¹ (73% Te and 26% Hg) and 0.81 from that at 102 cm⁻¹ (60% Hg and 36% Te). The polar vibrations' mean frequency, weighted by what each adds and taken over inverse squares, is 40 cm⁻¹.", "The lowest optical vibration's kinetic energy is 82% Hg and 18% Te, and the highest one's 87% Mg and 12% Te.", "Spin–orbit coupling may invert the bands, and these values, which leave it out, could then be far off."]}, "run_times": {"this_property": ["r²SCAN+rVV10 finite-difference Γ-point phonons with their ground state (8 atoms, 147 k-points): 59 s on 16 vCPUs (AMD EPYC).", "r²SCAN DFPT permittivity and Born charges with their ground state (8 atoms, 147 k-points, 147-point k-mesh for the density and further k-points of its own for the field's response): 44 s on 16 vCPUs (AMD EPYC).", "Together these used 27 vCPU-minutes."]}}